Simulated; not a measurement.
{"formula": "CrF4", "space_group": "P2_1/c", "property": "orbital make-up of the electronic states", "method": {"name": "r²SCAN+U+rVV10 (U = 1 eV on Cr), with Löwdin's projections of the states", "program": "our DFT code", "known_error": "In our tests on eleven compounds of Cr to Ni, VASP's U, which acts on other orbitals than our DFT code's, gave the d states 1 to 9 points more of the valence edge, in one made the lowest empty state another band's, and moved the d states' centre up by up to 0.4 eV and the anion's p down by up to 0.6 in the five where those were compared, while another choice of orbitals often changes a share by 10 to 60% of itself."}, "notes": ["Our DFT code projects the states on free atoms' orbitals, made orthogonal by Löwdin's method, and our own script averages over energy, so counts and shares are approximate.", "A shell's centre is the mean energy of the middle 80% of its filled states, over all its element's atoms, and its marks are the means around their 10% and 90% points. Its count includes its share of the bonds, so a formally empty shell has one too.", "What a shell has below the lowest energy that is counted, as in the 2s bands of N, O and F, is left out, so its count can be short.", "Energies are from the valence-band top, and states are counted down to −12 eV. A shell may have gaps between its marks, so its centre is a mean and needn't be a level. Weight in a distant band can pull a mark far out, and the centre too.", "The U lowers the filled states of the shell that it acts on and raises the empty ones, so these figures depend on its size.", "The shares of the highest filled and the lowest empty state are means over any states that are degenerate with them. Those within 0.3 eV can differ, since a flatter band nearby can outweigh that state.", "The rest of the states lies in shells that aren't named, such as most elements' outer s, or in no orbital, as between the atoms. Most metals' empty p shells aren't projected on, so their neighbours' counts and shares take in part of that weight.", "The remaining notes are on the crystal's structure and ground state.", "In our tests on five chlorides and bromides, the gap in r²SCAN with a U was up to 1.5 eV too narrow. We have tested no fluoride, whose gap may be several eV too narrow.", "r²SCAN+U+rVV10 can choose the wrong magnetic order, or give one to a crystal that really has none."], "caution": "The crystal's structure or ground state is in some doubt; see the notes after the results.", "values": {"filled_shells": {"Cr 3d": {"electrons_per_atom": 3.7, "centre_eV": -3.7, "lower_mark_eV": -6.1, "upper_mark_eV": -0.4}, "F 2p": {"electrons_per_atom": 5.5, "centre_eV": -3.58, "lower_mark_eV": -5.8, "upper_mark_eV": -1.9}}, "shares_within_0.3_eV_of_the_valence_band_top_percent": {"F 2p": 51, "Cr 3d": 46, "the rest": 3}, "shares_within_0.3_eV_of_the_conduction_band_bottom_percent": {"Cr 3d": 62, "F 2p": 34, "the rest": 4}, "shares_of_the_highest_filled_state_percent": {"F 2p": 53, "Cr 3d": 45, "the rest": 2}, "shares_of_the_lowest_empty_state_percent": {"Cr 3d": 66, "F 2p": 29, "the rest": 5}, "other_spins_edge_below_the_valence_band_top_eV": 1.65, "other_spins_edge_above_the_conduction_band_bottom_eV": 1.53, "top_and_bottom_have_opposite_spins": false}, "structure": {"cell": {"a": 5.166, "b": 4.771, "c": 5.232, "beta": 116.81}, "sites": [["Cr", "2a", 0, 0, 0], ["F", "4e", 0.1148, 0.1883, 0.358], ["F", "4e", 0.3451, 0.6396, 0.6249]], "relaxed_in": "r²SCAN+U+rVV10 (U = 1 eV on Cr)", "starting_structure": "a calculated one from the Open Quantum Materials Database"}, "ground_state": {"method": "r²SCAN+U+rVV10", "program": "our DFT code", "energy_above_hull_meV_per_atom": 40, "magnetic_order": "ferromagnetic", "kind_of_order_is_decided_in_this_method": false}, "notes_on_the_results": {"notes": ["The remaining notes are on the crystal's structure and ground state.", "The crystal lies 40 meV per atom above another structure of this formula, a measured one (COD 1535142) in space group C2/c.", "The magnetic order is undecided, since the lowest states are too close to rank with confidence.", "The gap depends on the order: in r²SCAN+U+rVV10 and on the same k-points, another state, with opposed spins and no net moment, has a gap that is 0.10 eV wider.", "The electrons with a U may settle in several states, and this is the lowest that a search found in this cell."]}, "run_times": {"this_property": ["Our DFT code, r²SCAN+U+rVV10 single point with density of states (10 atoms, 252 k-points, 12×12×12 k-mesh for the density of states, spin-polarised): 76 s on 16 vCPUs (Intel Xeon)."]}}